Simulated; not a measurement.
{"formula": "TiAl3", "space_group": "Pm-3m", "property": "dilute substitutional solute", "of": {"solute": "Te"}, "method": {"name": "r²SCAN supercell, relaxed in a fixed cell and corrected for its strain", "program": "dft", "known_error": "In pure non-magnetic metals, plain r²SCAN missed 22 measured heats of solution by 0.13 eV on average and up to 0.5, 32 changes of volume by 0.6 Å³ and up to 3.8, with transition metals' the worst, and 18 bindings with a vacancy by 0.07 eV and up to 0.2, and all three heats at saturation were 0.3 to 0.7 eV too high; no compound was checked."}, "notes": ["One atom of Te took the place of one of Ti or Al in a supercell of 48 atoms that repeats every 9.7 Å, and the atoms were relaxed in the fixed cell. Each of two unlike sites was calculated."], "caution": "Some of these results are doubtful; see the notes after them.", "structure": {"cell": {"a": 3.956}, "sites": [["Ti", "1a", 0, 0, 0], ["Al", "3c", 0, 0.5, 0.5]], "relaxed_in": "r²SCAN", "starting_structure": "a calculated one from the Materials Cloud three-dimensional crystals database, as copied in the data set Massive Atomic Diversity"}, "values": {"replaces": "Ti", "heat_of_solution_from_its_element_eV": 2.33, "chemical_potential_of_the_replaced_atom_for_that_heat_from_its_element_eV": -1.63, "replaces_at_saturation": "Al", "heat_of_solution_at_saturation_eV": 3.26, "change_of_volume_Å3_per_solute_atom": 14.7, "strongest_binding_with_a_neighbouring_vacancy_eV": -0.42, "that_vacancy_is_of": "Ti"}, "ground_state": {"method": "r²SCAN", "program": "dft", "energy_above_hull_meV_per_atom": 33, "magnetic_order": "none"}, "notes_on_the_results": {"notes": ["Its heat of solution on Ti is 2.33 eV, counted from trigonal Te (space group P3_121). That is for the growth of the host that favours the solute most, with a chemical potential, counted from the element at 0 K, of −1.63 eV for Ti, in equilibrium with elemental Al. The heat would be 2.46 eV on Al, in the growth that favours each. So those differences needn't be site preferences. The Te prefers the site of Ti to that of Al by 0.36 eV where the host is grown poorest in Ti, and the site of Al to that of Ti by 0.52 eV where it is poorest in Al. At saturation the heat on Al is 3.26 eV, with chemical potentials, counted from the elements at 0 K, of −0.79 eV for Te and −0.22 eV for Al, in equilibrium with solid Al₂Te₃ from the Materials Project and solid TiAl₂ from the Materials Project. The higher the heat at saturation, the less dissolves.", "With the Te on Ti, relaxing moves the nearest atoms: 12 Al by 0.03 Å outwards. The Te stays on the site, and as nearest neighbours has 12 Al at 2.83 Å. By the cell's stress and the host's bulk modulus, each atom of Te would swell the crystal by 14.7 Å³, or 95% of a mean atom's volume. For the fixed cell's strain, 0.07 eV has been taken off its energy there. For a large misfit, larger cells changed the heats by up to 0.2 eV in our three tests, and may change them by more. This state has no moments, and no run started with one on the solute.", "On Al the Te would change the volume by +11.0 Å³, and has 4 Ti at 2.82 Å and 8 Al at 2.90 Å.", "Its binding energy with a vacancy of Ti at 3.96 Å is −0.42 eV, so they repel. There the Te, which is on Ti, moves 0.27 Å towards the empty site. That is counted from the solute and the vacancy in cells of their own, with every cell corrected for its strain. A lone vacancy takes −0.47 eV on Ti and 1.07 eV on Al, in the growth for which the heat of solution is given.", "With a vacancy of Al at 2.80 Å, the Te moves over half way into the empty site, and the cell lies 1.75 eV under the two apart. That can part into other defects than those two, so it isn't counted as a binding, though it may be bound.", "A vacancy of Al at 2.80 Å gains 1.75 eV beside the Te, and alone takes only 1.07 eV in the growth for which the heat of solution is given. So by these energies the Te would make its own vacancy, and dissolve more cheaply than the heat of solution says, which is for the lone atom.", "No site between the atoms was calculated. Each cell was relaxed again after the Te, or a lone vacancy's neighbour, had been pushed 0.3 Å off its place, so that no symmetry could hold it. That gained no more than 0.02 eV. A lower form may still have been missed. Zero-point motion and the entropy of vibrations are left out.", "The remaining notes are on the crystal's structure and ground state.", "The crystal lies 33 meV per atom above another structure of this formula, in space group I4/mmm."]}, "run_times": {"this_property": ["Choice of a supercell: 3 s on 16 vCPUs (Intel Xeon).", "r²SCAN single point, 3 runs (4 atoms, 2,592 k-points): 10 to 18 s each on 4 vCPUs, summing to 45 s.", "r²SCAN single point, 12 runs: from 28 s (47 atoms, 3×3×3 k-mesh, spin-polarised) to 2.2 min (47 atoms, 6×6×6 k-mesh) on 16 vCPUs, summing to 14 min.", "r²SCAN relaxation in a fixed cell, 18 runs (3×3×3 k-mesh): from 16 s (48 atoms, 4 steps) to 1.9 min (47 atoms, 16 steps) on 16 vCPUs, summing to 10 min.", "Together these used 6.6 vCPU-hours.", "Its runs, timed or not, include those on the perfect crystal, but not any shared ones behind its elements' energies and its competing phases."]}}